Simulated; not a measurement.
{"formula": "FeTe2", "space_group": "Pnnm", "property": "cell", "units": {"volume": "Å³ per atom", "a": "Å", "b": "Å", "c": "Å"}, "notes": ["A calculated cell leaves out zero-point and thermal expansion, unless its method names them.", "The starting structure is a calculated one from the Materials Project, with 6 atoms in the primitive cell.", "The ground states with a U are in PBE+U (U = 3.5 eV on Fe).", "Each ground state has the lowest of a few collinear magnetic orders, which needn't be the real crystal's.", "A method without structure_from relaxed the crystal itself. Its time sums all of its runs on this crystal, with any search of magnetic orders. A method with structure_from starts from that ground state, whose runs its time leaves out, and so does one with relaxed_again_from, which then relaxes the crystal by its own method. Runs on elements and free atoms, which many crystals share, are mostly left out too. Machines differ, so like runs' times can differ severalfold. K-points are counted before symmetry."], "calculated": {"the local density approximation": [{"method": "LDA", "program": "our DFT code", "values": {"volume": 19.9, "a": 5.135, "b": 6.114, "c": 3.804}, "magnetic_order": "none", "vCPU_hours": 0.31, "longest_run": "Our DFT code, LDA single point (12 atoms, 144 k-points, spin-polarised, light settings): 27 s on 4 vCPUs (Intel Xeon)"}], "GGAs": [{"method": "AM05", "program": "VASP 6.6.1", "values": {"volume": 20.26, "a": 5.162, "b": 6.148, "c": 3.83}, "magnetic_order": "none"}, {"method": "BLYP", "program": "our DFT code", "values": {"volume": 23.11, "a": 5.41, "b": 6.425, "c": 3.989}, "magnetic_order": "none", "vCPU_hours": 0.28, "longest_run": "Our DFT code, BLYP single point (12 atoms, 112 k-points, spin-polarised, light settings): 32 s on 4 vCPUs (Intel Xeon)"}, {"method": "PBE", "program": "VASP 6.6.1", "values": {"volume": 21.32, "a": 5.255, "b": 6.254, "c": 3.893}, "magnetic_order": "none"}, {"method": "PBE", "program": "our DFT code", "values": {"volume": 21.36, "a": 5.258, "b": 6.257, "c": 3.895}, "magnetic_order": "none", "vCPU_hours": 0.31, "longest_run": "Our DFT code, PBE single point (12 atoms, 5×5×5 k-mesh, spin-polarised, light settings): 31 s on 4 vCPUs (Intel Xeon)"}, {"method": "PBEsol", "program": "our DFT code", "values": {"volume": 20.37, "a": 5.171, "b": 6.161, "c": 3.835}, "magnetic_order": "none", "vCPU_hours": 0.32, "longest_run": "Our DFT code, PBEsol single point (12 atoms, 147 k-points, spin-polarised, light settings): 32 s on 4 vCPUs (Intel Xeon)"}, {"method": "PBEsol", "program": "VASP 6.6.1", "values": {"volume": 20.37, "a": 5.172, "b": 6.161, "c": 3.836}, "magnetic_order": "none"}, {"method": "revPBE", "program": "our DFT code", "values": {"volume": 21.73, "a": 5.289, "b": 6.293, "c": 3.918}, "magnetic_order": "none", "vCPU_hours": 0.28, "longest_run": "Our DFT code, revPBE single point (12 atoms, 5×5×5 k-mesh, spin-polarised, light settings): 41 s on 4 vCPUs (Intel Xeon)"}, {"method": "RPBE", "program": "our DFT code", "values": {"volume": 21.89, "a": 5.301, "b": 6.307, "c": 3.928}, "magnetic_order": "none", "vCPU_hours": 0.31, "longest_run": "Our DFT code, RPBE single point (12 atoms, 120 k-points, spin-polarised, light settings): 58 s on 4 vCPUs (Intel Xeon)"}], "GGAs with dispersion forces": [{"method": "BEEF-vdW", "program": "VASP 6.6.1", "values": {"volume": 21.73, "a": 5.29, "b": 6.296, "c": 3.915}, "magnetic_order": "none"}, {"method": "optB86b-vdW", "program": "VASP 6.6.1", "values": {"volume": 21.02, "a": 5.237, "b": 6.229, "c": 3.867}, "magnetic_order": "none"}, {"method": "optB88-vdW", "program": "VASP 6.6.1", "values": {"volume": 21.6, "a": 5.29, "b": 6.286, "c": 3.897}, "magnetic_order": "none"}, {"method": "PBE+D3", "program": "our DFT code", "values": {"volume": 20.56, "a": 5.187, "b": 6.185, "c": 3.845}, "magnetic_order": "none", "vCPU_hours": 0.31, "longest_run": "Our DFT code, PBE+D3 single point (12 atoms, 147 k-points, spin-polarised, light settings): 40 s on 4 vCPUs (Intel Xeon)"}, {"method": "rev-vdW-DF2", "program": "VASP 6.6.1", "values": {"volume": 21.07, "a": 5.24, "b": 6.234, "c": 3.869}, "magnetic_order": "none"}, {"method": "revPBE+D3", "program": "our DFT code", "values": {"volume": 20.2, "a": 5.153, "b": 6.154, "c": 3.822}, "magnetic_order": "none", "vCPU_hours": 0.25, "longest_run": "Our DFT code, revPBE+D3 single point (12 atoms, 144 k-points, spin-polarised, light settings): 34 s on 4 vCPUs (Intel Xeon)"}, {"method": "rVV10", "program": "VASP 6.6.1", "values": {"volume": 22.25, "a": 5.339, "b": 6.347, "c": 3.94}, "magnetic_order": "none"}, {"method": "vdW-DF-cx", "program": "VASP 6.6.1", "values": {"volume": 20.66, "a": 5.205, "b": 6.193, "c": 3.845}, "magnetic_order": "none"}, {"method": "vdW-DF2", "program": "VASP 6.6.1", "values": {"volume": 24.2, "a": 5.501, "b": 6.531, "c": 4.04}, "magnetic_order": "none"}, {"method": "vdW-DF3-opt2", "program": "VASP 6.6.1", "values": {"volume": 20.98, "a": 5.233, "b": 6.225, "c": 3.864}, "magnetic_order": "none"}], "meta-GGAs": [{"method": "LAK", "program": "VASP 6.6.1", "notes": ["The ground state's runs didn't search the filling of the open d or f shell, so a state of lower energy, perhaps with a gap, may have been missed."], "values": {"volume": 27.79, "a": 5.721, "b": 6.845, "c": 4.257}, "magnetic_order": "antiferromagnetic"}, {"method": "MS2", "program": "VASP 6.6.1", "values": {"volume": 20.75, "a": 5.194, "b": 6.201, "c": 3.864}, "magnetic_order": "none"}, {"method": "OFR2", "program": "VASP 6.6.1", "values": {"volume": 20.69, "a": 5.205, "b": 6.194, "c": 3.851}, "magnetic_order": "none"}, {"method": "revTPSS", "program": "VASP 6.6.1", "values": {"volume": 20.48, "a": 5.192, "b": 6.174, "c": 3.834}, "magnetic_order": "none"}, {"method": "r²SCAN", "program": "our DFT code", "values": {"volume": 21.19, "a": 5.246, "b": 6.246, "c": 3.88}, "magnetic_order": "none", "vCPU_hours": 0.52, "longest_run": "Our DFT code, r²SCAN single point (12 atoms, 5×5×5 k-mesh, spin-polarised, light settings): 41 s on 4 vCPUs (Intel Xeon)"}, {"method": "r²SCAN", "program": "VASP 6.6.1", "values": {"volume": 21.17, "a": 5.246, "b": 6.244, "c": 3.879}, "magnetic_order": "none"}, {"method": "r²SCAN+D3", "program": "our DFT code", "values": {"volume": 20.81, "a": 5.214, "b": 6.209, "c": 3.856}, "magnetic_order": "none", "vCPU_hours": 0.66, "longest_run": "Our DFT code, r²SCAN+D3 single point (12 atoms, 144 k-points, spin-polarised, light settings): 35 s on 16 vCPUs (Intel Xeon)"}, {"method": "r²SCAN+D4", "program": "our DFT code", "values": {"volume": 20.94, "a": 5.225, "b": 6.222, "c": 3.864}, "magnetic_order": "none", "vCPU_hours": 0.72, "longest_run": "Our DFT code, r²SCAN+D4 relaxation (6 atoms, 280 k-points, spin-polarised, 6 steps): 50 s on 16 vCPUs (Intel Xeon)"}, {"method": "r²SCAN+rVV10", "program": "our DFT code", "values": {"volume": 20.9, "a": 5.223, "b": 6.219, "c": 3.861}, "magnetic_order": "none", "vCPU_hours": 0.69, "longest_run": "Our DFT code, r²SCAN+rVV10 relaxation (6 atoms, 280 k-points, spin-polarised, 6 steps): 46 s on 16 vCPUs (Intel Xeon)"}, {"method": "r²SCAN-L", "program": "VASP 6.6.1", "values": {"volume": 21.43, "a": 5.272, "b": 6.268, "c": 3.891}, "magnetic_order": "none"}], "functionals with a Hubbard U": [{"method": "PBE+U", "program": "our DFT code", "values": {"volume": 27.37, "a": 5.657, "b": 6.856, "c": 4.234}, "magnetic_order": "antiferromagnetic", "vCPU_hours": 2.4, "longest_run": "Our DFT code, PBE+U single point (6 atoms, 72 k-points, spin-polarised): 93 s on 4 vCPUs (Intel Xeon)"}], "hybrid functionals": [{"method": "B3LYP", "program": "our DFT code", "values": {"volume": 22.86, "a": 5.351, "b": 6.423, "c": 3.991}, "magnetic_order": "none", "vCPU_hours": 1.7, "longest_run": "Our DFT code, B3LYP single point (6 atoms, 90 k-points, spin-polarised): 1.8 min on 16 vCPUs (AMD EPYC)"}, {"method": "HSE06", "program": "our DFT code", "values": {"volume": 21.2, "a": 5.226, "b": 6.259, "c": 3.889}, "magnetic_order": "none", "vCPU_hours": 1.7, "longest_run": "Our DFT code, HSE06 single point (6 atoms, 90 k-points, spin-polarised): 2.0 min on 16 vCPUs (AMD EPYC)"}, {"method": "HSE06+D3", "program": "our DFT code", "values": {"volume": 20.08, "a": 5.138, "b": 6.149, "c": 3.813}, "magnetic_order": "none", "vCPU_hours": 1.7, "longest_run": "Our DFT code, HSE06+D3 single point (6 atoms, 90 k-points, spin-polarised): 85 s on 16 vCPUs (Intel Xeon)"}, {"method": "HSEsol", "program": "our DFT code", "values": {"volume": 20.42, "a": 5.166, "b": 6.178, "c": 3.838}, "magnetic_order": "none", "vCPU_hours": 3.3, "longest_run": "Our DFT code, HSEsol relaxation (6 atoms, 90 k-points, 7 steps): 3.5 min on 16 vCPUs (Intel Xeon)"}, {"method": "PBE0", "program": "our DFT code", "values": {"volume": 21.22, "a": 5.227, "b": 6.261, "c": 3.891}, "magnetic_order": "none", "vCPU_hours": 2.2, "longest_run": "Our DFT code, PBE0 single point (6 atoms, 90 k-points, spin-polarised): 2.9 min on 16 vCPUs (Intel Xeon)"}, {"method": "r²SCAN0", "program": "our DFT code", "values": {"volume": 24.46, "a": 5.561, "b": 6.459, "c": 4.086}, "magnetic_order": "ferromagnetic", "vCPU_hours": 7.7, "longest_run": "Our DFT code, r²SCAN0 relaxation (6 atoms, 90 k-points, spin-polarised, 9 steps): 20 min on 16 vCPUs (AMD EPYC)"}, {"method": "r²SCANh", "program": "our DFT code", "values": {"volume": 21.19, "a": 5.235, "b": 6.253, "c": 3.884}, "magnetic_order": "none", "vCPU_hours": 2.2, "longest_run": "Our DFT code, r²SCANh single point (6 atoms, 90 k-points, spin-polarised): 3.4 min on 16 vCPUs (Intel Xeon)"}]}, "without_a_value": [{"methods": ["SCAN in VASP"], "why": "Our set-up doesn't run it."}]}